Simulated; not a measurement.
{"formula": "Hf3Co2Cu", "space_group": "Cmmm", "property": "magnetic ground state among collinear orders", "method": {"name": "r²SCAN", "program": "dft", "known_error": "On metals of V to Ni other than oxides and halides in our tests, it told rightly whether a magnet has a net moment or is an antiferromagnet in 82 of 96, made strong magnets' net moments 14% too large on average, and gave moments to 13 of 22 that have no magnetic order. Its competing phases and elements may have used any of our builds. Put on one zero, their energies agreed within 0.13 meV per atom in nine of ten, but about one magnetic run in fifty ended in another state."}, "notes": ["The moments are spins alone, and a site's is that within a sphere whose radius is about 0.4 of its atom's shortest bond.", "A label such as Hf1 counts that element's sites, in the structure's order.", "The values with spin–orbit coupling rest on a further run, with no atom moved and the spins started along c. All the others leave it out.", "The polarisation is averaged over about 0.1 eV.", "Moments that are too large can reverse the polarisation's sign, as they do in iron.", "r²SCAN puts the magnetic metals Cr, Fe and Co too low in energy beside many of their compounds, so one that has been made can seem unstable, most of all where that element is among its competing phases.", "In our tests r²SCAN made most magnetic metals' net moments too large, a few by over half. A weak moment can be several times too large, and even a large one may not be real."], "caution": "Some of these results are doubtful; see the notes after them.", "structure": {"cell": {"a": 4.525, "b": 13.524, "c": 3.177}, "sites": [["Hf", "2a", 0, 0, 0], ["Hf", "4i", 0, 0.3315, 0], ["Co", "4j", 0, 0.1663, 0.5], ["Cu", "2c", 0.5, 0, 0.5]], "relaxed_in": "r²SCAN", "starting_structure": "a calculated one from the Alexandria database"}, "values": {"magnetic_order": "ferromagnetic", "kind_of_order_is_decided_in_this_method": true, "net_moment_μB_per_formula_unit": 1.28, "magnetisation_T": 0.15, "site_moments_μB": {"Hf1": -0.26, "Hf2": -0.21, "Co": 1.46, "Cu": -0.09}, "spin_polarisation_at_fermi_level_percent": 19, "with_spin_orbit": {"sizes_of_spin_moments_μB": {"Hf": 0.22, "Co": 1.47}, "net_spin_moment_μB_per_formula_unit": 1.34}, "without_it_on_the_same_k_points": {"sizes_of_spin_moments_μB": {"Hf": 0.23, "Co": 1.47}, "net_spin_moment_μB_per_formula_unit": 1.31}, "list_of_orders": [{"order": "parallel spins", "energy_meV_per_magnetic_atom": 0}, {"order": "spins opposed in none of the Co–Co pairs at 3.18 Å, none at 3.20 Å and 1/7 at 4.51 Å", "energy_meV_per_magnetic_atom": 17.3}, {"order": "spins opposed in half of the Co–Co pairs at 3.18 Å, none at 3.20 Å and 2/7 at 4.51 Å", "energy_meV_per_magnetic_atom": 36}, {"order": "spins opposed in none of the Co–Co pairs at 3.18 Å, half at 3.20 Å and 4/7 at 4.51 Å", "energy_meV_per_magnetic_atom": 53}, {"order": "spins opposed in all of the Co–Co pairs at 3.18 Å, none at 3.20 Å and 4/7 at 4.51 Å", "energy_meV_per_magnetic_atom": 90}]}, "ground_state": {"method": "r²SCAN", "program": "dft", "energy_above_hull_meV_per_atom": 38}, "notes_on_the_results": {"notes": ["By their coarse meshes of k-points, the list's energies can be several meV off.", "The opposed moments on Hf are too small to count in the order's name, and over 0.5 μB they would make it ferrimagnetic.", "This is the lowest state found from 14 collinear starts. The list's distances and energies, per Co, are from rougher runs with fewer k-points, on the structure relaxed from parallel spins. With the two compared states relaxed and with the full k-points, the best other state lies 21 meV per Co higher. The list leaves out further states, from +56 up."]}}